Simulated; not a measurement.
{"formula": "LaOs4Sb12", "space_group": "Im-3", "property": "sound speeds, the Debye temperature, and rough estimates of the thermal conductivity", "method": {"name": "Christoffel's equation for sound, starting from the crystal as relaxed in vdW-DF2", "program": "VASP 6.6.1", "run_in": "vdW-DF2", "by_quantity": ["Debye temperature, longitudinal speed of sound, transverse speed of sound: vdW-DF2, from the elastic constants"], "in_general": "The elastic constants, from strained cells in the ground state's own method, give the speeds and the Debye temperature. Cahill's model gives the conductivity of a glass, and Slack's formula a rough one for the crystal, with no scattering calculated and the anharmonicity guessed from Poisson's ratio. In our test on 51 measured crystals, with r²SCAN's elastic constants, Slack's was typically off by a factor of 2.6, either way. The ground state's own program gives the stresses. Our own scripts fit the elastic constants to them, and apply the published formulas."}, "values": {"longitudinal_sound_speed_of_a_polycrystal_in_km/s": 3.89, "shear_sound_speed_of_a_polycrystal_in_km/s": 2.24, "Debye_mean_of_the_sound_speeds_in_km/s": 2.48, "highest_sound_speed_in_any_direction_in_km/s": 4.09, "lowest_sound_speed_in_any_direction_in_km/s": 2.08, "acoustic_impedance_of_a_polycrystal_in_MRayl": 32.8, "Debye_temperature_from_the_elastic_constants_in_K": 245, "least_lattice_thermal_conductivity_at_300_K_by_Cahill's_model_in_W/(m_K)": 0.49, "lattice_thermal_conductivity_at_300_K_by_Slack's_formula_in_W/(m_K)": null}, "structure": {"cell": {"a": 9.757}, "sites": [["La", "2a", 0, 0, 0], ["Os", "8c", 0.25, 0.25, 0.25], ["Sb", "24g", 0, 0.1561, 0.3373]], "relaxed_in": "vdW-DF2", "starting_structure": "a calculated one from the Materials Project"}, "notes_on_the_results": {"notes": ["Sound, from the elastic constants by VASP's vdW-DF2: in a polycrystal 3.89 km/s lengthwise and 2.24 in shear, from a bulk modulus of 71.3 GPa, a shear modulus of 42.3 GPa and a density of 8.44 g/cm³. Its acoustic impedance is 32.8 MRayl.", "The three waves' speeds in km/s are 4.09, 2.08 and 2.08 along a. Over all directions they range from 2.08 to 4.09.", "Debye temperature: 245 K, from a mean speed of 2.48 km/s, which is over the single crystal's directions and weights the slowest waves most.", "Cahill's model gives 0.49 W/(m K) at 300 K for the conductivity that its lattice would have as a glass, which is roughly the least that it could have.", "In vdW-DF2 it is a metal, whose electrons carry and scatter heat, so Slack's estimate is left out."]}, "run_times": {"this_calculation": ["The learned potential PET-OMat, finite-difference Hessian to precondition DFT's relaxation, 2 runs (17 atoms): 10 to 11 s each on 4 vCPUs (AMD EPYC).", "VASP, vdW-DF2 relaxation in a fixed cell for the elastic constants, 2 runs (17 atoms, 7×7×7 k-mesh): 75 min (6 steps) and 1.8 h (5 steps) on 32 vCPUs (AMD EPYC).", "Together these used 97 vCPU-hours."]}}